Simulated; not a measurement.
{"formula": "Sc2W3O12", "space_group": "Pbcn", "property": "point defect", "of": {"defect": "Zr on Sc's site"}, "method": {"name": "HSE06 supercell at one k-point, with the atoms held where r²SCAN left them after a search in PBEsol, and corrected for its size", "program": "VASP 6.6.1, with our DFT code for the band gap and the permittivities, and pydefect 0.10.1 for the correction", "known_error": "Twenty donors' levels were 0.13 eV from measured ones on average, but the eight deeper than 0.1 eV were 0.3 off and the worst 1.2."}, "notes": ["Charges from +1 to −3 were calculated, in a supercell of 68 atoms whose images lie 9.6 Å apart. There, at one mean-value k-point, away from Γ, VASP relaxed 19 defect structures with PBEsol, and then, with r²SCAN, the best at each charge that the defect held. A relaxation stops, often at its first step in the second functional, once it is predicted to gain under 4 meV more in the first or 8 meV in the second, and that gain is counted. One that runs out of steps may have up to 50 meV left. The size correction (after Kumagai and Oba) uses a static permittivity of 7.2 to 7.7 by axis.", "Each charge's spin was chosen at a k-point that splits degenerate levels, and in PBEsol unless another came close there, so a higher one may be the true one. Only the nearest neighbours are listed, so longer bonds may be left out.", "In such a compound of W, HSE06's gap may be too wide as well as too narrow, and the levels' depths err with it.", "The remaining notes are on the crystal's structure and ground state.", "In a wide-gap oxide of Ti, V, Nb, Ta, Mo or W, the gap in r²SCAN is typically 0 to 15% below the measured edge of absorption, by our tests."], "caution": "Some of these results are doubtful; see the notes after them.", "values": {"host_band_gap_eV": 5.75, "stable_charges": [1, 0], "further_charges_may_be_stable": true, "transition_levels": [{"charges": "+1/0", "above_valence_band_eV": 5.12, "below_conduction_band_eV": 0.63}]}, "structure": {"cell": {"a": 13.365, "b": 9.621, "c": 9.718}, "sites": [["Sc", "8d", 0.119, 0.2493, 0.0342], ["W", "4c", 0, 0.9755, 0.25], ["W", "8d", 0.1444, 0.3959, 0.3809], ["O", "8d", 0.0275, 0.3216, 0.4247], ["O", "8d", 0.0604, 0.1301, 0.8742], ["O", "8d", 0.0904, 0.0828, 0.1689], ["O", "8d", 0.1397, 0.4219, 0.9081], ["O", "8d", 0.1692, 0.3634, 0.2044], ["O", "8d", 0.2392, 0.3212, 0.4853]], "relaxed_in": "r²SCAN", "starting_structure": "a measured one from the Crystallography Open Database"}, "ground_state": {"method": "r²SCAN", "program": "our DFT code", "energy_above_hull_meV_per_atom": 0, "magnetic_order": "none"}, "notes_on_the_results": {"notes": ["VASP then ran HSE06 on three of the defect's structures and on the perfect cell, with the atoms held. Those are the states that were stable in r²SCAN or might become so, with any other spin that lay lowest in PBEsol but that neither of the two could hold, and the hybrid hasn't tested any other charge. The valence-band top is the perfect cell's highest level, moved by r²SCAN's step from its k-point to the true top, and the gap of 5.7 eV is HSE06's by our DFT code. These values leave out spin–orbit coupling, which hardly changes the ground state's gap.", "A charge of −1 isn't counted, since its last carriers may belong to the host, and stay near the defect only in so small a cell. But it may be a real state of the defect.", "As the Fermi level rises through the gap, the defect's charge seems to go from +1 to 0, then −1. (+1/0) lies 5.12 eV above the valence-band top and 0.63 eV below the conduction-band bottom. (0/−1) isn't settled, and came out 5.67 eV above the valence-band top and 0.08 eV below the conduction-band bottom.", "Counting from the valence-band top, the study from r²SCAN's energies, in the same gap, has (+1/0) at 4.91 eV.", "At a charge of +1, it has 6 O at 2.06 to 2.12 Å, where Sc had 6 O at 2.07 to 2.12 Å. At a charge of 0, with one unpaired electron and 65% of the atoms' spin on one Zr and three W, it has 6 O at 2.07 to 2.12 Å, where Sc had 6 O at 2.07 to 2.12 Å. At a charge of −1, with two unpaired electrons and 69% of the atoms' spin on one Zr and five W, it has 6 O at 2.07 to 2.12 Å, where Sc had 6 O at 2.07 to 2.12 Å.", "Where Zr has a partly filled d or f shell, its levels are less sure, since its structures and spins come from semilocal functionals, and a hybrid too can misplace such a shell. At a charge of −1 the extra electrons spread widely from each of the search's usual starting structures that settled in PBEsol, whose conduction band lies too low. So four distorted starting structures were relaxed again at a k-point where that band lies 0.18 eV higher. None gave a settled structure with those electrons localised in the gap. A DX centre isn't ruled out."]}, "run_times": {"this_property": ["Our DFT code, r²SCAN single point (68 atoms, 8 k-points): 11 s on 16 vCPUs (AMD EPYC).", "Our DFT code, HSE06 single point with band energies (68 atoms, 4 k-points, bands at 3 k-points): 7.9 min on 32 vCPUs (Intel Xeon).", "Our DFT code, r²SCAN single point with band energies (68 atoms, 3×3×3 k-mesh, bands at 4 k-points): 22 s on 16 vCPUs (AMD EPYC).", "Our DFT code, r²SCAN DFPT Γ-point phonons, permittivity and Born charges with their ground state (68 atoms, 8 k-points, further k-points of its own for the field's response): 5.4 min on 16 vCPUs (AMD EPYC).", "pydefect, finite-size charge corrections, 23 runs: 1 to 4 s each on 4 vCPUs, summing to 46 s.", "Its runs, timed or not, include those on the perfect crystal, and the semilocal search for the defect's structures."]}}